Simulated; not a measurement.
{"formula": "KTb(CO3)2", "space_group": "C2/c", "property": "refractive index and optical absorption", "method": {"name": "r²SCAN by independent particles, moved to HSE06's gap, without excitons, local fields, phonons or spin–orbit coupling", "program": "our DFT code", "known_error": "We have no test with 4f electrons held in the core, and in our tests on 54 other crystals with direct gaps over 1.2 eV, it missed the refractive index measured below the gap by 3% on average."}, "notes": ["Local fields, which are strong in a molecule or a molecular ion, would lower the index most along its bonds, and can halve the birefringence, though they hardly changed a carbonate's. The 4f electrons of Tb are held in the core, so every transition from or to them is missing, and the real crystal can absorb light below these onsets.", "The onsets share the error of HSE06's gap. In our tests on 19 crystals other than halides to which it gave over 6 eV, HSE06 missed the measured gap, mostly an edge of absorption, by 0.65 eV on average, and was usually too narrow.", "Coordinates of k are in the reciprocal axes of the conventional cell.", "The remaining notes are on the crystal's structure and ground state.", "Tb is calculated as trivalent, with its 4f electrons held in the core, so their moment and levels are left out. Its PAW file is pslibrary's, regenerated with an added f projector that was set by agreement with VASP.", "Tb's filled 4f level can really lie above the anions' bands, and narrow the gap greatly.", "The gap in r²SCAN is usually too narrow, unless a real 4f level lies inside it."], "values": {"refractive_index_at_long_wavelengths": 1.64, "electronic_permittivity": 2.68, "refractive_index_at_589_nm": 1.65, "refractive_index_at_589_nm_by_polarisation": {"at 25° from c": 1.56, "at 46° from a": 1.69, "along b": 1.69}, "birefringence_at_long_wavelengths": 0.123, "birefringence_at_589_nm": 0.129, "abbe_number": 61, "onset_of_direct_absorption_at_1_per_μm_eV": 7.1, "onset_above_band_gap_eV": 0.89, "onset_of_direct_absorption_at_10_per_μm_eV": 7.66, "direct_absorption_at_589_nm_per_μm": 0, "efficiency_of_an_ideal_solar_cell_0.5_μm_thick_by_direct_absorption_percent": 0.0}, "structure": {"cell": {"a": 8.404, "b": 9.59, "c": 6.926, "beta": 110.26}, "sites": [["K", "4e", 0, 0.1239, 0.25], ["Tb", "4e", 0, 0.5943, 0.25], ["C", "8f", 0.2316, 0.376, 0.2565], ["O", "8f", 0.0857, 0.3831, 0.1063], ["O", "8f", 0.1739, 0.2298, 0.7212], ["O", "8f", 0.231, 0.021, 0.6179]], "relaxed_in": "r²SCAN", "starting_structure": "a calculated one from the Alexandria database"}, "ground_state": {"method": "r²SCAN", "program": "our DFT code", "energy_above_hull_meV_per_atom": 0, "magnetic_order_without_4f_moments": "none"}, "notes_on_the_results": {"notes": ["Every transition is moved up by 1.28 eV, which makes the least direct gap 6.20 eV, as in HSE06. That is also its band gap.", "The transition across r²SCAN's least direct gap, at the zone-boundary point k = (0, 1, 0), is forbidden or nearly so: its Kane energy 2|p|²/m is under 0.01 eV. The first transition at that point whose mean Kane energy is 1 eV or more lies 1.09 eV higher.", "Direct absorption that is under 1 per μm, but can still matter in a thick piece, begins at the least direct gap of 6.20 eV.", "Some polarisation reaches 1 per μm at 6.78 eV, and at 7.24 eV all of them do, a spread of 0.46 eV. The first polarisation lies at 55° from a and the last at 11° from c, 66° apart.", "Up to 13 eV, the mean ε₂, smoothed by 0.1 eV, has a peak of 3.9 at 9.2 eV."]}, "run_times": {"this_property": ["Our DFT code, HSE06 single point with band energies (20 atoms, 3×3×3 k-mesh, bands at 5 k-points): 1.9 min on 16 vCPUs (Intel Xeon).", "Our DFT code, r²SCAN single point with independent-particle optics (20 atoms, 84 k-points, 132 bands, k·p interpolation between the k-points): 69 s on 4 vCPUs (Intel Xeon).", "Our DFT code, r²SCAN single point with independent-particle optics (20 atoms, 84 k-points, 1 k-point for the optics, 47 empty bands): 30 s on 4 vCPUs (Intel Xeon).", "Together these used 36 vCPU-minutes."]}}